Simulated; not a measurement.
{"step": "AlH(CH3)2Cl* + TiCl3* → Al(CH3)2Cl* + TiHCl3*", "face": "Al₃Ti(110)", "about": "Part of a network of reactions for the thermal atomic layer deposition of Al3Ti on itself. The slab was cut from the crystal at rev-vdW-DF2's lattice (a = 3.833, c = 8.610 Å), and is 8.1 Å thick, with its lowest 57% of atoms held and Al outermost. In rev-vdW-DF2 it had the lowest surface energy of 23 endings of 9 low-index faces that aren't polar, each in its smallest cell, at chemical potentials midway between those of the film's equilibria with its two neighbouring solids. In rev-vdW-DF2's tests of this slab with Cl, CO and an adatom, a finer k-mesh than the energies' moved an energy of adsorption by up to 0.03 eV (1.9%), a wider cell (where the site was the same) by 0.007 eV (0.5%), and more held layers by 0.07 eV (4.5%), where the percentages are of those energies' mean size.", "method": "Plane-wave PAW DFT in our DFT code. rev-vdW-DF2 made the structures and vibrations, from starts that learned potentials proposed, and r²SCAN+rVV10, optB88-vdW and RPBE are single points on those structures. optB88-vdW is close kin to rev-vdW-DF2, so their agreement shows little, and RPBE has no dispersion, so it binds large fragments too weakly. A star marks what is adsorbed. Each fragment is alone in its cell on a clean face, where a film that grows is crowded and rough. Energies are electronic, with no zero-point energy unless they say so. The slab is Al66Ti18, with its lowest 48 atoms held, in a cell of 1.40 nm² by 25 Å, with a dipole correction. Its k-mesh is 2×2 shifted for structures and 3×3 shifted for energies, which are extrapolated from a Gaussian smearing of 0.2 eV. Each energy had a search for lower electronic states. rev-vdW-DF2's also tested for a magnet, and the other methods have spin only where it found one. Wavenumbers are with the slab held still, so by the reduced mass the stretch of a bond to one of its atoms is too low, by up to about half where that atom is much the lighter. Reactants and products are each at their lowest found, and apart, from runs that aren't among those timed here. For a metal complex that any cycle doses, a whole silane, H2, O2, O3 and N2O, that is only among the forms in which it lands from the gas. Atoms count as bonded within 1.22 times the sum of their covalent radii plus 0.1 Å, and hollows of different stacking aren't told apart.", "search": "The learned potential PET-MAD began 36 scans and 80 guesses with the bonds half made, and refined the lowest, which it also tried at 24 other places. Another learned potential climbed from 32 copies of the lowest tops. DFT tried 2 of the lowest paths, and a lower one may exist. Moves between sites and conformers are taken to be faster than the step. One calculator jumped between all these structures, which is the likely cause of any warning on its trajectory's energy.", "known_errors": ["Against 15 barriers of small molecules on Ru, Rh, Ir and NiAl, derived from measurements (three are those of functionals that match molecular beams, one of them RPBE), the mean absolute error was 0.41 eV (46% of the mean size) in rev-vdW-DF2, 0.50 (55%) in r²SCAN+rVV10, 0.35 (39%) in optB88-vdW and 0.16 (18%) in RPBE. On average rev-vdW-DF2 put the 7 from the gas 0.56 eV (77%) too low, the 5 splittings on the surface 0.29 eV (31%) too low and the 3 recombinations 0.28 eV (22%) too high. In rev-vdW-DF2, 29 differences between them of over 0.2 eV (0.87 on average) were 58% off, and 86% had the right sign. So rev-vdW-DF2 missed our pass mark (0.2 eV and 25%, with differences under 50% off and 85% right in sign). RPBE met it. Trends between faces are barely tested. No measured case had a halogen, a precursor or a large ligand, or was on Mo or a silicide.", "In all 26 whole reactions that were checked against tabulated enthalpies (of metal halides, carbonyls and RuO₄), all four methods put the way from the gaseous precursor to the film too far uphill, by a mean 1.6 to 1.9 eV a molecule (47% to 57% of the mean size). Their spread doesn't show this error, and how it's shared among the steps is unknown.", "A random 162 steps were searched again on PET-MAD alone, about three times as hard and from another seed. In rev-vdW-DF2 its top was over 0.1 eV lower (about 14% of a typical barrier) in 24, and that much higher in 11. Only 10 of the lower ones were converged saddles that lead to the products, and those were at most 0.5 eV lower.", "As a test of the program alone, VASP made r²SCAN+rVV10 single points on the same structures for 1099 steps of smaller fragments without spin. Its barriers differed from our DFT code's by a mean 0.004 eV (0.6% of their mean size), and by at most 0.03."], "outcome": "The top is a saddle that was converged on DFT's forces, with a negative curvature along its mode. DFT relaxations from its two sides gave the structures before and after it. Those could stop at 0.05 eV/Å, so either may be a shelf and no true minimum.", "top_above_the_reactants_eV": {"rev-vdW-DF2": 0.68, "r²SCAN+rVV10": 0.74, "optB88-vdW": 0.65, "RPBE": 0.7, "range": "0.09 eV, 13% of their mean size (0.09 eV without RPBE)"}, "reaction_energy_eV": {"rev-vdW-DF2": -0.22, "r²SCAN+rVV10": -0.01, "optB88-vdW": -0.23, "RPBE": -0.24, "range": "0.23 eV, 131% of their mean size (0.22 eV without RPBE)", "signs": "too near zero to tell"}, "rates": {"about": "By transition-state theory, at kT/h over the highest in free energy of the top and the two sides, with no tunnelling, diffusion or count of equivalent paths. Where two fragments meet, a constant is per site, and is to be multiplied by both coverages. The adsorbate's atoms vibrate harmonically on a rigid slab, with imaginary modes and those under 50 cm⁻¹ raised to that, which understates the entropy of what is loosely bound.", "°C": [200, 300, 400], "forward": {"rev-vdW-DF2_zero_point_change_to_the_top_eV": -0.03, "rev-vdW-DF2_prefactor_over_the_top_at_300_°C_per_s": "1.0e+13", "log10_rate_constant_per_s": {"rev-vdW-DF2": [6.1, 7.3, 8.2], "r²SCAN+rVV10": [5.4, 6.8, 7.7], "optB88-vdW": [6.3, 7.5, 8.4], "RPBE": [5.8, 7.1, 8.0], "range": [0.9, 0.7, 0.7], "range_without_RPBE": [0.9, 0.7, 0.7]}}, "backward": {"rev-vdW-DF2_zero_point_change_to_the_top_eV": -0.04, "rev-vdW-DF2_prefactor_over_the_top_at_300_°C_per_s": "5.8e+12", "log10_rate_constant_per_s": {"rev-vdW-DF2": [3.6, 5.3, 6.4], "r²SCAN+rVV10": [5.1, 6.5, 7.5], "optB88-vdW": [3.7, 5.4, 6.5], "RPBE": [3.0, 4.8, 6.0], "range": [2.1, 1.7, 1.5], "range_without_RPBE": [1.5, 1.2, 1.1]}}}, "in_rev-vdW-DF2": {"apart": {"AlH(CH3)2Cl*": "Al to 2 Al and 1 Ti; C to 1 Al; Cl to 1 Al; H to 1 Al and 1 Ti", "TiCl3*": "Ti to 4 Al and 1 Ti; Cl to 1 Al (×3)", "Al(CH3)2Cl*": "Al to 4 Al and 1 Ti; Cl to 2 Al", "TiHCl3*": "Ti to 4 Al and 1 Ti; Cl to 1 Al (×3); H to 1 Al"}, "along_the_path": {"before": {"eV_against_the_top_on_the_structures_mesh": -0.66, "parting_Al1–H11_Å": 1.81, "forming_H11–Ti12_Å": 4.4, "bonded": "Al to 2 Al and 1 Ti; C to 1 Al; Cl to 1 Al (×4); H to 1 Al and 1 Ti; Ti to 4 Al and 1 Ti"}, "top": {"eV_against_the_top_on_the_structures_mesh": 0.0, "parting_Al1–H11_Å": 2.34, "forming_H11–Ti12_Å": 3.73, "bonded": "Al to 3 Al and 1 Ti; C to 1 Al; Cl to 1 Al (×4); H to 2 Al; Ti to 4 Al and 1 Ti"}, "after": {"eV_against_the_top_on_the_structures_mesh": -1.28, "parting_Al1–H11_Å": 3.06, "forming_H11–Ti12_Å": 1.86, "bonded": "Al to 4 Al and 1 Ti; C to 1 Al; Cl to 1 Al (×4); H to 1 Al; Ti to 4 Al and 1 Ti"}}, "at_the_top": {"bonds_to_the_slab_Å": {"Al1–Al(s)": [2.62, 3.01, 3.16], "Al1–Ti(s)": [2.96], "C6–Al(s)": [2.2], "Cl10–Al(s)": [2.5], "H11–Al(s)": [1.68, 1.83], "Ti12–Ti(s)": [2.69], "Ti12–Al(s)": [2.85, 2.93, 2.93, 2.96], "Cl13–Al(s)": [2.56], "Cl14–Al(s)": [2.38], "Cl15–Al(s)": [2.38]}, "own_bonds_Å": {"Al1–C2": 1.97, "Al1–C6": 2.2, "Al1–Cl10": 2.34, "Ti12–Cl13": 2.32, "Ti12–Cl14": 2.44, "Ti12–Cl15": 2.42}, "bader_charge_e": -2.77, "bader_charges_e": {"Al1": 1.55, "C2": -0.7, "C6": -0.91, "Cl10": -0.85, "Ti12": 1.18, "Cl13": -0.71, "Cl14": -0.76, "Cl15": -0.76}, "work_function_eV": {"clean": 4.3, "with_it": 4.55}, "d_band_centre_of_the_bonded_atoms_when_clean_eV": 1.23, "moment_of_the_cell_μB": 0.62, "largest_move_of_a_slab_atom_Å": 0.18, "wavenumbers_cm-1": "609i 50 62 70 70 71 93 100 105 118 122 132 135 154 155 159 173 177 177 198 267 270 286 309 346 390 548 600 634 644 661 804 1177 1201 1381 1384 1392 1398 1543 2900 2915 2948 2982 3005 3010", "structure_Å": "Al1 0.00 0.00 1.65; C2 -1.50 -0.11 2.93; H3 -2.04 0.85 2.99; H4 -1.12 -0.35 3.93; H5 -2.23 -0.88 2.65; C6 1.17 1.73 2.34; H7 1.14 2.83 2.26; H8 2.20 1.45 2.62; H9 0.53 1.54 3.22; Cl10 1.52 -1.60 2.42; H11 -0.52 -2.15 0.89; Ti12 -3.13 -4.75 1.43; Cl13 -1.26 -5.79 2.34; Cl14 -4.64 -6.40 2.41; Cl15 -4.40 -2.96 2.44; Ti(s) -0.33 -0.34 -1.28; Al(s) 1.09 1.85 0.15; Al(s) 1.10 -2.55 0.14; Al(s) -1.73 1.77 -0.07; Al(s) -1.80 -2.62 -0.08; Ti(s) -3.04 -4.72 -1.25; Al(s) -4.43 -6.91 0.10; Al(s) -4.45 -2.46 0.11; Al(s) -1.62 -6.84 0.03"}}, "notes": ["Past the top further bonds part, to give Al(CH3)Cl* + TiHCl3* + CH3*, so the path doesn't end at the equation's products, and any backward rate follows only from detailed balance."], "doubts": ["Some of these results are doubtful; see the notes after them."], "notes_on_the_results": {"doubts": ["TiCl3* has a moment in r²SCAN+rVV10 that differs from rev-vdW-DF2's by over 2 μB, so that energy may include the slab's own magnetism."]}, "run_times": ["a search for a fragment's poses with the learned potential PET-MAD (95 atoms): 455 s on 16 vCPUs (AMD EPYC).", "a search for a step's saddles with the learned potential PET-MAD (99 atoms): 3,507 s on 16 vCPUs (Intel Xeon).", "rev-vdW-DF2 search for a saddle and its ends in our DFT code, with the learned potential PET-MAD choosing the steps (99 atoms): 3,781 s on 16 vCPUs (Intel Xeon).", "rev-vdW-DF2 relaxation of a slab in our DFT code (84 atoms): 22 s on 16 vCPUs (AMD EPYC).", "rev-vdW-DF2 single point on a slab in our DFT code, with a search for lower electronic states, 3 runs (84 to 99 atoms): 16 to 228 s each on 16 vCPUs (AMD EPYC).", "r²SCAN+rVV10 single point on a slab in our DFT code, with a search for lower electronic states, 2 runs (84 to 99 atoms): 87 to 3,408 s each on 16 vCPUs (AMD EPYC, Intel Xeon).", "optB88-vdW single point on a slab in our DFT code, with a search for lower electronic states, 2 runs (84 to 99 atoms): 23 to 135 s each on 16 vCPUs (AMD EPYC).", "RPBE single point on a slab in our DFT code, with a search for lower electronic states, 2 runs (84 to 99 atoms): 21 to 129 s each on 16 vCPUs (AMD EPYC).", "searches for saddles and their ends with a learned potential, and not DFT (99 atoms): 20 s on one shared H100.", "rev-vdW-DF2 force constants of an adsorbate by finite differences in our DFT code, 3 runs (99 atoms): 627 to 1,515 s each on 16 vCPUs (AMD EPYC, Intel Xeon)."]}